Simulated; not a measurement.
{"formula": "In2VBr4", "space_group": "Pbam", "property": "magnetic ground state among collinear orders", "method": {"name": "r²SCAN+U+rVV10 (U = 1 eV on V)", "program": "dft", "known_error": "On oxides and halides with a U in our tests, it told rightly whether a magnet has a net moment or is an antiferromagnet in 158 of 184, missed measured ordered moments by 0.3 μB on average, and gave an order to 10 of 11 that really have none. Its competing phases and elements may have used any of our builds. Put on one zero, their energies agreed within 0.13 meV per atom in nine of ten, but about one magnetic run in fifty ended in another state."}, "notes": ["The moments are spins alone, and a site's is that within a sphere whose radius is about 0.4 of its atom's shortest bond.", "In our tests on five chlorides and bromides, the gap in r²SCAN with a U was up to 1.5 eV too narrow."], "caution": "Some of these results are doubtful; see the notes after them.", "structure": {"cell": {"a": 8.9, "b": 11.84, "c": 3.951}, "sites": [["In", "4g", 0.0792, 0.3337, 0], ["V", "2b", 0, 0, 0.5], ["Br", "4g", 0.1734, 0.0775, 0], ["Br", "4h", 0.1441, 0.8064, 0.5]], "relaxed_in": "r²SCAN+U+rVV10 (U = 1 eV on V)", "starting_structure": "a calculated one from the Alexandria database"}, "values": {"magnetic_order": "ferromagnetic", "kind_of_order_is_decided_in_this_method": false, "net_moment_μB_per_formula_unit": 3.0, "magnetisation_T": 0.17, "site_moments_μB": {"V": 2.57}, "list_of_orders": [{"order": "spins opposed in none of the V–V pairs at 3.95 Å and half at 7.41 Å", "energy_meV_per_magnetic_atom": -0.1}, {"order": "parallel spins", "energy_meV_per_magnetic_atom": 0}, {"order": "spins opposed in none of the V–V pairs at 3.95 Å and all at 7.41 Å", "energy_meV_per_magnetic_atom": 0.2}, {"order": "spins opposed in half of the V–V pairs at 3.95 Å and none at 7.41 Å", "energy_meV_per_magnetic_atom": 1.3}, {"order": "spins opposed in all of the V–V pairs at 3.95 Å and none at 7.41 Å", "energy_meV_per_magnetic_atom": 3.5}]}, "ground_state": {"method": "r²SCAN+U+rVV10", "program": "dft", "energy_above_hull_meV_per_atom": 23}, "notes_on_the_results": {"notes": ["By their coarse meshes of k-points, the list's energies can be several meV off.", "The magnetic order is undecided, since the lowest states are too close to rank with confidence. One of them has opposed spins and no net moment, and the values are for another.", "No state is clearly lower than this one, of those found from eight collinear starts. The list's distances and energies, per V, are from rougher runs with fewer k-points, on the structure relaxed from parallel spins. With the full k-points, and relaxed only where that promised a gain, the best other state lies 0.1 meV per V lower. That is so slight that parallel spins are shown by convention. The gap depends on the order: in r²SCAN+U+rVV10 and on the same k-points, another state, with opposed spins and no net moment, has a gap that is 0.16 eV wider. In the rougher runs, an opposed order at +0.2 meV per V has a gap in r²SCAN+U+rVV10 that is 0.23 eV wider than parallel spins'. The list leaves out further states, from +3.6 up."]}}